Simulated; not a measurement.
{"formula": "Sc2MgZr2", "space_group": "P-3m1", "property": "optical response and colour of a metal", "method": {"name": "r²SCAN", "program": "dft", "known_error": "In our tests on 21 metals, its reflectance near 633 nm missed the measured one by 4 percentage points in the median, but by 19 to 28 in copper, TiN and AuAl₂, and in an earlier test by 38 in VN."}, "notes": ["The spectrum is that of independent particles, without local fields or spin–orbit coupling. The free electrons' damping isn't calculated, but taken as 0.1 eV. The transitions between bands are smeared by 0.1 eV, and their lifetimes, which would smooth peaks and dips, are left out.", "A reflectance is a flat surface's at normal incidence, and the colour is that of its mirror reflection in daylight. They and ε are means over polarisations. The film is free-standing and has that mean ε, and the sunlight is AM1.5G. The sphere is far smaller than the wavelength, and a value for a range is a mean over photon energy. The dip is the lowest clear local minimum from 390 to 750 nm, and its place is only rough.", "These are the figures of the magnetic order that is given, and can change much with that order. The plasma energy and colour can be far off if the moments are false.", "The lowest plasmon is taken as the first energy at which ε₁ rises through zero with an ε₂ under 2, or under 5 if that zero is sharp. The strongest peak of energy loss can lie far higher. Over 8 eV ε₁ often grazes zero, so the plasmon can be many eV wide, and another zero could have counted. Its energy hasn't been tested against measurement."], "caution": "The crystal's structure or ground state is in some doubt; see the notes after the results.", "values": {"unscreened_plasma_energy_of_free_electrons_eV": 2.49, "least_unscreened_plasma_energy_over_polarisations_eV": 0.91, "polarisation_of_plasmon_and_onset": "across c", "lowest_plasmon_eV": 9.62, "interband_onset_eV": null, "reflectance_percent": {"450 nm": 62, "550 nm": 59, "633 nm": 57, "650 nm": 58}, "permittivity_at_633_nm": {"ε1": -3.8, "ε2": 21}, "dip_in_reflectance": {"wavelength_nm": 600, "reflectance_percent": 56}, "interband_ε2": {"0.5 eV": 88, "0.75 eV": 53, "1 eV": 46, "1.25 eV": 36, "1.5 eV": 25, "2 eV": 20, "3 eV": 11, "5 eV": 5.6}, "plasmonic_quality_−ε1/ε2_at_633_nm": 0.18, "colour_CIELAB": {"L*": 81, "a*": -1, "b*": -2, "C*": 3}, "sunlight_absorbed_by_an_opaque_piece_percent": 38, "daylight_through_a_10_nm_film_percent": 21, "width_of_hyperbolic_range_eV": 0.0, "absorption_of_a_small_sphere_in_water_um2_per_um3": {"400 to 700 nm": 16, "700 to 1350 nm": 4.9}, "mean_interband_ε2_from_800_to_2500_nm": 47}, "structure": {"cell": {"a": 3.259, "c": 13.075}, "sites": [["Sc", "2d", "1/3", "2/3", 0.2056], ["Mg", "1a", 0, 0, 0], ["Zr", "2d", "1/3", "2/3", 0.598]], "relaxed_in": "r²SCAN", "starting_structure": "a calculated one from the Alexandria database"}, "ground_state": {"method": "r²SCAN", "program": "dft", "energy_above_hull_meV_per_atom": 45, "magnetic_order": "antiferromagnetic"}, "notes_on_the_results": {"notes": ["The free electrons' plasma energy is 2.49 eV (3.0 across c and 0.9 along c). The plasmon is given for light polarised across c, where the crystal conducts best. That polarisation's ε₁ first rises through zero at 1.95 eV, but with an ε₂ of 19 that is too damped to count as a plasmon. The lowest zero that is sharp, or has little loss, is the plasmon at 9.62 eV.", "For light polarised across c, the ε₂ of the transitions between bands is already over 1 at 0.3 eV, the lowest energy that is looked at, so no onset is given. A clear window, in which it stays under 1 just above the plasmon, is looked for only where the plasmon lies under 5 eV.", "At 633 nm, by axis, ε is 0.04 + 19i across c and −11 + 24i along c. Depending on the polarisation, it reflects 53% across c and 67% along c, a contrast of 14 points.", "The absorption of a small sphere of it in water has no strong, clear peak between 0.5 and 5 eV, but rises to 94 μm² per μm³ by 5 eV. The sphere's plasmon needs ε₁ near −3.5 and a small ε₂.", "From 0.3 eV, the lowest energy that is looked at, to 1.11 eV, ε₁ is negative for one polarisation and positive for another, and that is the widest of several such stretches. But to count as hyperbolic it has to be larger in size than ε₂ in both, and no such range is 0.05 eV wide. Within that stretch it comes nearest at 0.30 eV, where ε is −33 + 129i across c and 108 + 61i along c.", "The remaining notes are on the crystal's structure and ground state.", "DFT often gives a metal weak moments that the real one lacks, so this one's may not be real."]}, "run_times": {"this_property": ["r²SCAN single point with independent-particle optics (5 atoms, 900 k-points, 84 bands, k·p interpolation between the k-points, spin-polarised): 2.0 min on 4 vCPUs (AMD EPYC)."]}}